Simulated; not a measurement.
{"formula": "CrTe2", "space_group": "P-3m1", "property": "sound speeds, the Debye temperature, and rough estimates of the thermal conductivity", "method": {"name": "Christoffel's equation for sound, starting from the crystal as relaxed in SCAN", "program": "VASP 6.6.1", "run_in": "SCAN", "by_quantity": ["Debye temperature, longitudinal speed of sound, transverse speed of sound: SCAN, from the elastic constants"], "in_general": "The elastic constants, from strained cells in the ground state's own method, give the speeds and the Debye temperature. Cahill's model gives the conductivity of a glass, and Slack's formula a rough one for the crystal, with no scattering calculated and the anharmonicity guessed from Poisson's ratio. In our test on 51 measured crystals, with r²SCAN's elastic constants, Slack's was typically off by a factor of 2.6, either way. The ground state's own program gives the stresses. Our own scripts fit the elastic constants to them, and apply the published formulas.", "caveats": ["SCAN has no long-range dispersion forces, so any speed that rests on contacts between neutral layers, chains or molecules is unsure.", "The ground state's runs didn't search the filling of the open d or f shell, so a state of lower energy, perhaps with a gap, may have been missed."]}, "notes": ["SCAN has no long-range dispersion forces, so any speed that rests on contacts between neutral layers, chains or molecules is unsure."], "structure": {"cell": {"a": 3.828, "c": 6.217}, "sites": [["Cr", "1a", 0, 0, 0], ["Te", "2d", "1/3", "2/3", 0.2479]], "relaxed_in": "SCAN", "starting_structure": "a calculated one from the Materials Project"}, "values": {"longitudinal_sound_speed_of_a_polycrystal_in_km/s": 2.79, "shear_sound_speed_of_a_polycrystal_in_km/s": 1.42, "Debye_mean_of_the_sound_speeds_in_km/s": 1.52, "highest_sound_speed_in_any_direction_in_km/s": 3.31, "lowest_sound_speed_in_any_direction_in_km/s": 1.07, "acoustic_impedance_of_a_polycrystal_in_MRayl": 18.0, "Debye_temperature_from_the_elastic_constants_in_K": 153, "least_lattice_thermal_conductivity_at_300_K_by_Cahill's_model_in_W/(m_K)": 0.35, "lattice_thermal_conductivity_at_300_K_by_Slack's_formula_in_W/(m_K)": null}, "notes_on_the_results": {"notes": ["Sound, from the elastic constants by VASP's SCAN: in a polycrystal 2.79 km/s lengthwise and 1.42 in shear, from a bulk modulus of 32.8 GPa, a shear modulus of 13.0 GPa and a density of 6.47 g/cm³. Its acoustic impedance is 18.0 MRayl.", "The three waves' speeds in km/s are 3.28, 1.93 and 1.07 along a; 2.31, 1.16 and 1.16 along c. Over all directions they range from 1.07 to 3.31.", "Debye temperature: 153 K, from a mean speed of 1.52 km/s, which is over the single crystal's directions and weights the slowest waves most.", "Cahill's model gives 0.35 W/(m K) at 300 K for the conductivity that its lattice would have as a glass, which is roughly the least that it could have.", "In SCAN it is a metal, whose electrons carry and scatter heat, so Slack's estimate is left out."]}, "run_times": {"this_calculation": ["The learned potential PET-OMat, finite-difference Hessian to precondition DFT's relaxation, 5 runs (3 atoms): 10 to 11 s each on 4 vCPUs (AMD EPYC), summing to 53 s.", "VASP, SCAN relaxation in a fixed cell for the elastic constants, 4 runs (3 atoms, 4,332 k-points, spin-polarised): from 27 min (3 steps) to 38 min (4 steps) on 32 vCPUs, summing to 2.3 h.", "VASP, SCAN relaxation in a fixed cell for the elastic constants (3 atoms, 4,332 k-points, spin-polarised, 2 steps): 13 min on 16 vCPUs (AMD EPYC).", "Together these used 77 vCPU-hours."]}}